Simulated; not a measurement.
{"formula": "Hf3TiO8", "space_group": "P-1", "property": "point defect", "of": {"defect": "interstitial H"}, "method": {"name": "DD-RSH-CAM supercell at one k-point, with the atoms relaxed from where r²SCAN left them after a search in PBEsol, and corrected for its size, with r²SCAN's changes of energy in a larger supercell of 192 atoms", "program": "Our DFT code for the hybrid's energies, with VASP 6.6.1 for the search and the defect's orbitals, our DFT code for the band gap and the permittivities, and pydefect 0.10.1 for the correction", "known_error": "This sort of defect wasn't checked systematically, but donors' levels deeper than 0.1 eV were 0.4 eV from measured ones on average, and anion vacancies' 0.2 eV; those tests had no larger supercell and no relaxation in the hybrid. Those checks against measurement, and any on this hybrid's levels in the notes, took its energies from VASP, and weren't repeated with our DFT code's, which are used here."}, "notes": ["Charges from +1 to −1 were calculated, in a supercell of 96 atoms whose images lie 10.5 Å apart. There, at one mean-value k-point, away from Γ, VASP relaxed 40 defect structures with PBEsol, and then, with r²SCAN, the best at each charge that the defect held. A relaxation stops, often at its first step in the second functional, once it is predicted to gain under 4 meV more in the first or 8 meV in the second, and that gain is counted. One that runs out of steps may have up to 50 meV left. The size correction (after Kumagai and Oba) uses a static permittivity of 18 to 30 by axis.", "Only its likeliest places were calculated, so a lower one may have been missed. Only the nearest neighbours are listed, so longer bonds may be left out.", "The remaining notes are on the crystal's structure and ground state.", "In a wide-gap oxide of Ti, V, Nb, Ta, Mo or W, the gap in r²SCAN is typically 0 to 15% below the measured edge of absorption, by our tests."], "caution": "Some of these results are doubtful; see the notes after them.", "structure": {"cell": {"a": 5.044, "b": 5.26, "c": 10.203, "alpha": 90.66, "beta": 90.83, "gamma": 99.17}, "sites": [["Hf", "2i", 0.2154, 0.2859, 0.4804], ["Hf", "2i", 0.2183, 0.2916, 0.9786], ["Hf", "2i", 0.2201, 0.794, 0.7704], ["Ti", "2i", 0.2484, 0.7938, 0.2731], ["O", "2i", 0.0391, 0.0346, 0.6243], ["O", "2i", 0.0505, 0.0217, 0.1219], ["O", "2i", 0.0613, 0.533, 0.6248], ["O", "2i", 0.0633, 0.5293, 0.1342], ["O", "2i", 0.4273, 0.6471, 0.407], ["O", "2i", 0.426, 0.6567, 0.9168], ["O", "2i", 0.4337, 0.137, 0.3383], ["O", "2i", 0.4449, 0.16, 0.8323]], "relaxed_in": "r²SCAN", "starting_structure": "an ordered model of a disordered alloy, made by putting other elements into a structure from the Materials Project or the Crystallography Open Database and relaxing it with the learned potential PET-OMat"}, "values": {"host_band_gap_eV": 5.97, "stable_charges": [1, 0, -1], "transition_levels": [{"charges": "+1/0", "above_valence_band_eV": 3.96, "below_conduction_band_eV": 2.02}, {"charges": "0/-1", "above_valence_band_eV": 5.68, "below_conduction_band_eV": 0.3}], "capture_of_a_carrier": {"charge_before": 0, "captures": "hole", "zero_phonon_line_eV": 3.96, "relaxation_energy_eV": 1.19, "mean_phonon_energy_meV": null, "huang_rhys_factor": null, "classical_barrier_to_nonradiative_capture_eV": null, "emission_peak_if_radiative_eV": 2.77, "emission_width_at_300_K_eV": 0.73}}, "ground_state": {"method": "r²SCAN", "program": "our DFT code", "energy_above_hull_meV_per_atom": 27, "magnetic_order": "none"}, "notes_on_the_results": {"notes": ["VASP then relaxed the perfect cell and three of the defect's structures in DD-RSH-CAM, on the same lattice. The perfect cell's atoms moved by up to 0.06 Å, which gained 0.37 eV, and the defect's structures were given the same moves beforehand. The valence-band top is the perfect cell's highest level, moved by r²SCAN's step from its k-point to the true top. The gap of 5.97 eV is DD-RSH-CAM's by our DFT code on r²SCAN's structure, plus the 0.28 eV by which relaxing widened it at the cell's k-point. These values leave out spin–orbit coupling, which hardly changes the ground state's gap. DD-RSH-CAM's share of exact exchange falls from 100% at short range to 20% at long range, which is the inverse of the crystal's electronic permittivity, and is half way between at 0.3 Å. Where a band edge is made of d levels whose shell isn't full, DD-RSH-CAM's gap can be far too wide: by 1 to 3 eV in the monoxides from MnO to NiO (Liu et al., 2020, J. Phys.: Condens. Matter 32, 015502). In our tests it is 0.7 eV too wide in TiO₂, whose shell is empty, and in LiCoO₂, whose cobalt has no moment, it is 6.5 eV where HSE06 gives 4.2. Our DFT code then relaxed each of VASP's DD-RSH-CAM supercells further, with its own PAW files, starting from VASP's spins, and sought no other spin. The hybrid's structures, energies and forces, the potentials for its size corrections and the perfect cell's moves, gain and levels are all our DFT code's. VASP's runs give only the shapes and heights of the defect's orbitals, which decide whether a state counts, and the atoms' shares of the spin.", "With r²SCAN, VASP also relaxed the states that are stable or nearly so in a larger supercell, of 192 atoms whose images lie 13.4 Å apart, and corrected them likewise. That changed their energies by 0.00 eV at +1, 0.00 eV at 0 and +0.02 eV at −1. DD-RSH-CAM wasn't run in that cell, and its energies at those charges are given the same changes.", "As the Fermi level rises through the gap, the defect's charge goes from +1 to 0, then −1. (+1/0) lies 3.96 eV above the valence-band top and 2.02 eV below the conduction-band bottom. (0/−1) lies 5.68 eV above the valence-band top and 0.30 eV below the conduction-band bottom.", "Counting from the valence-band top, the study from r²SCAN's energies, in HSE06's gap of 4.6 eV, has (+1/0) at 3.78 eV; (0/−1) at 3.99 eV. That puts (+1/0) 0.81 eV and (0/−1) 0.59 eV below HSE06's conduction-band bottom.", "At a charge of +1, it has 1 O at 0.96 Å. At a charge of 0, with one unpaired electron and 98% of the atoms' spin on one Ti, it has 1 O at 0.96 Å. At a charge of −1, it has 1 Ti at 1.76 Å, 2 O at 2.06 Å and 2 Hf at 2.22 to 2.28 Å.", "At a charge of 0 the defect can capture a hole from the valence-band top, which frees 3.96 eV. The atoms then move, and give 1.19 eV to phonons, so the emission peaks at 2.77 eV. Of that relaxation, 0.27 eV is the correction for the cell's size, mostly for the ions' polarisation beyond it. The motion and its forces are only those within the cell. By the forces that set off that motion, the phonons' mean energy is 71 meV, and so the Huang–Rhys factor is 17. That makes the band 0.69 eV wide at half its height in the cold, and 0.73 eV at 300 K. The two states' parabolas cross 1.6 eV up, which is the classical barrier to capture without light. Any error in DD-RSH-CAM's gap passes into these energies. The atoms' path between the two charges isn't known, so the phonons' energy, the Huang–Rhys factor and the barrier can't be trusted. This hybrid's light wasn't checked against measurement.", "In the study in r²SCAN, the last electron at a charge of −1 is bound hardly more deeply, if at all, than one that traps itself in the perfect crystal, which gains 0.73 eV with its self-interaction avoided. So it may belong or pass to the host, and that charge may not be stable."]}, "run_times": {"this_property": ["Our DFT code, r²SCAN DFPT permittivity and Born charges with their ground state (24 atoms, 40 k-points, further k-points of its own for the field's response): 98 s on 4 vCPUs (Intel Xeon 6975P-C).", "Our DFT code, RPA@r²SCAN dielectric matrix at one q-point with its ground state (24 atoms, 4 k-points, 1,115 empty bands, 150 eV screening cutoff): 55 s on 16 vCPUs (Intel Xeon).", "Our DFT code, DD-RSH-CAM single point (24 atoms, 18 k-points): 69 s on 16 vCPUs (AMD EPYC).", "Our DFT code, DD-RSH-CAM's screened stand-in single point with band energies (24 atoms, 18 k-points, bands at 7 k-points): 3.4 min on 16 vCPUs (AMD EPYC).", "Our DFT code, r²SCAN single point (24 atoms, 40 k-points): 21 s on 4 vCPUs (Intel Xeon 6975P-C).", "Our DFT code, HSE06 single point with band energies (24 atoms, 18 k-points, bands at 7 k-points): 2.8 min on 16 vCPUs (AMD EPYC).", "Our DFT code, r²SCAN single point with band energies (24 atoms, 72 k-points, bands at 4 k-points): 32 s on 4 vCPUs (Intel Xeon 6975P-C).", "Our DFT code, r²SCAN DFPT Γ-point phonons, permittivity and Born charges with their ground state (24 atoms, 40 k-points, further k-points of its own for the field's response): 3.3 min on 16 vCPUs (Intel Xeon).", "pydefect, finite-size charge corrections, 44 runs: 2 to 3 s each on 4 vCPUs (Intel Xeon), summing to 95 s.", "pydefect, finite-size charge corrections, 3 runs: 3 to 4 s each on 16 vCPUs (AMD EPYC), summing to 10 s.", "Our DFT code, DD-RSH-CAM single point of a supercell, 2 runs (1 k-point): 2.0 min (97 atoms) and 8.6 min (96 atoms) on 16 vCPUs (Intel Xeon).", "Our DFT code, DD-RSH-CAM further relaxation of a supercell's atoms, 4 runs (1 k-point): from 6.8 min (97 atoms, 3 steps) to 28 min (97 atoms, spin-polarised, 4 steps) on 16 vCPUs (Intel Xeon), summing to 71 min.", "Its runs, timed or not, include those on the perfect crystal, and the semilocal search for the defect's structures."]}}